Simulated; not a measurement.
{"formula": "V2GaC", "space_group": "P6_3/mmc", "property": "phonon-limited electrical resistivity", "method": {"name": "Harmonic phonons and their coupling to the electrons by linear response in r²SCAN, without spin–orbit coupling, and then the Boltzmann equation, whose result our own script scales to the converged plasma energy", "program": "dft", "known_error": "In our tests it gave 0.35 to 1.6 times the measured resistivities of 37 compounds, and typically 0.85 times."}, "notes": ["The mesh of phonons stands for a supercell 12 Å wide. The electrons' smearing of 0.4 eV, with which the phonons were calculated, can hide a weak charge-density wave.", "The resistivity that is given without an axis is the inverse of the conductivity's mean over directions, the mean free path is a mean too, and the plasma energy a root mean square.", "The wire is a square one along the best of three directions at right angles, whose walls scatter every electron diffusely. Wires in other directions may differ: in our two tests on cubic metals, they gave up to 7% more in NiAl, and about twice as much in ReO₃.", "Spin fluctuations are left out, and if they are strong here they would add to the resistivity.", "In our tests on 20 superconductors, λ in r²SCAN was typically 1.5 times the value inferred from experiment."], "values": {"resistivity_300K_microohm_cm": 22, "resistivity_by_axis_300K_microohm_cm": {"a": 18, "c": 43}, "resistivity_rise_300K_percent_per_K": 0.44, "resistivity_77K_microohm_cm": 1.7, "resistivity_of_8nm_wire_along_best_of_three_axes_300K_microohm_cm": 27, "current_weighted_mean_free_path_300K_nm": 5.8, "drude_lifetime_300K_fs": 14, "electronic_thermal_conductivity_by_wiedemann_franz_300K_W_per_m_K": 34, "plasma_energy_eV": 4.0, "plasma_energy_by_axis_eV": {"a": 4.5, "c": 2.8}, "root_mean_square_fermi_speed_1e6_m_per_s": 0.35, "states_of_both_spins_at_fermi_level_per_eV_per_atom": 0.6, "electron_phonon_coupling_lambda": 0.32, "transport_electron_phonon_coupling": 0.36, "phonon_energy_below_which_half_of_the_transport_coupling_lies_meV": 32, "phonon_energy_below_which_half_of_the_resistivity_at_77K_lies_meV": 20}, "structure": {"cell": {"a": 2.916, "c": 12.786}, "sites": [["V", "4f", "1/3", "2/3", 0.586], ["Ga", "2c", "1/3", "2/3", 0.25], ["C", "2a", 0, 0, 0]], "relaxed_in": "r²SCAN", "starting_structure": "a calculated one from the Materials Project"}, "ground_state": {"method": "r²SCAN", "program": "dft", "energy_above_hull_meV_per_atom": 0, "magnetic_order": "none"}, "notes_on_the_results": {"notes": ["In μΩ cm, the resistivity is 1207 times the transport coupling, λ_tr, over the square of the plasma energy in eV, times 0.83 for how fully 300 K excites the phonons, and times 0.97 for the rest: the current favours the states that scatter least, and the bands change within kT of the Fermi level. The rise with temperature and the value at 77 K are by Ziman's formula, which at 77 K lay 10 to 80% above the full Boltzmann equation in our tests.", "The mean free path isn't scaled to the converged plasma energy, and its convergence with the mesh for the Fermi surface wasn't checked. With an eighth of the points on the mesh for the Fermi surface, the resistivity comes out within 1%, and changes by up to 4% along single directions, and the wire's differs by 2%. The full mesh's density of states is within 3% of the converged one. The phonons' own mesh wasn't refined. The phonons were calculated directly at only some of the wavevectors that would double the primitive cell, so an instability there could be missed. They are only interpolated at q = (0, 0, 0.5) and q = (0.5, 0, 0.5) in the reciprocal axes of the cell that is given."]}, "run_times": {"this_property": ["r²SCAN single point, 2 runs (8 atoms): 5 s (128 k-points) and 15 s (1,156 k-points) on 4 vCPUs (AMD EPYC).", "r²SCAN relaxation (8 atoms, 507 k-points, 4 steps): 12 s on 4 vCPUs (AMD EPYC).", "r²SCAN DFPT electron–phonon coupling with its ground state, Boltzmann resistivity and Eliashberg equations (8 atoms, 432 k-points, 16-point q-mesh, 8,192-point fine k- and q-mesh): 35 min on 60 vCPUs (Intel Xeon).", "Together these used 35 vCPU-hours."]}}